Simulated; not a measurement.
{"series": "Core levels after a step on hydroxylated hexagonal La₂O₃(0001), with 10.0 OH per nm²: first M(NEtMe)₄ binds at O–H and loses NEtMe as HNEtMe; and in this step H₂O replaces the grafted group's NEtMe with OH, releasing HNEtMe", "what_changes": "the central atom M", "about": "These values are gathered from the members' own records, and the series may have further members that aren't given here. A pair of members is compared in the methods that have both. The methods disagree on it if two put it in opposite orders, each by more than any stated margin, and it's otherwise too close to tell if one is within that margin. Signs are counted likewise. A percentage is null where the mean size is within the margin. Agreement between methods doesn't show that they're right.", "quantities": [{"quantity": "O 1s binding energy from the clean face's vacuum level, in eV", "methods_and_checks": ["Plane-wave PAW DFT in VASP 6.6.1, as the difference of total energies with and without a core hole, corrected on a surface for the hole's periodic images. Each functional takes the same structure, which r²SCAN+rVV10 in our DFT code relaxed, mostly from a learned potential's proposal. Each element's binding energies are tied to one measured line, so the functionals' agreement on their size shows little, and it's their changes between members that test them. The runs have a frozen core, and on our test molecules r²SCAN's 2p shifts of Al, Si, P and S were on average 6 to 7% larger than all-electron PySCF's, by up to 0.6 eV, and some metals' were off by as large a share or more. A small shift whose initial- and final-state parts nearly cancel can be off by a larger one. A member with unlike atoms of an element gives the sort that its note names. Unless the quantity names an element, that atom can be of another element from one member to the next, as the one that binds comes first. Outside metals each face has its own zero, its vacuum level, so a change of binding energy between faces includes that of their potentials, and spectra wouldn't show it as it stands. Members can differ in their site and coverage, and their own records have the known errors."], "members": [{"member": "Hf", "note": "1s of O in C6H17HfN2O, bonded to H and Hf, and to La of the surface; its own record has a doubt; its sort is unchecked against measurements. Its energy was slow to settle, as La₂O₃'s is without a hole too.", "r²SCAN": 534.89, "HSE06": 534.86, "PBEsol": 534.88}, {"member": "Zr", "note": "1s of O in C6H17N2OZr, bonded to H and Zr, and to La of the surface; its own record has a doubt; its sort is unchecked against measurements. Its energy was slow to settle, as La₂O₃'s is without a hole too.", "r²SCAN": 535.05, "HSE06": 535.03, "PBEsol": 535.05}], "agreement": {"margin": 0.1, "all methods": {"on_each_member's_sign": {"agree": 2, "disagree": 0}, "on_each_pair's_order": {"agree": 1, "disagree": 0}}, "HSE06 against r²SCAN": {"on_each_member's_sign": {"agree": 2, "disagree": 0}, "on_each_pair's_order": {"agree": 1, "disagree": 0}, "mean_difference": -0.025, "mean_absolute_difference_as_percent_of_the_mean_size": 0.0, "mean_absolute_difference_in_changes_between_members_as_percent_of_their_mean_size": 6.2}, "PBEsol against r²SCAN": {"on_each_member's_sign": {"agree": 2, "disagree": 0}, "on_each_pair's_order": {"agree": 1, "disagree": 0}, "mean_difference": -0.005, "mean_absolute_difference_as_percent_of_the_mean_size": 0.0, "mean_absolute_difference_in_changes_between_members_as_percent_of_their_mean_size": 6.2}}}, {"quantity": "N 1s binding energy from the clean face's vacuum level, in eV", "methods_and_checks": ["Plane-wave PAW DFT in VASP 6.6.1, as the difference of total energies with and without a core hole, corrected on a surface for the hole's periodic images. Each functional takes the same structure, which r²SCAN+rVV10 in our DFT code relaxed, mostly from a learned potential's proposal. Each element's binding energies are tied to one measured line, so the functionals' agreement on their size shows little, and it's their changes between members that test them. The runs have a frozen core, and on our test molecules r²SCAN's 2p shifts of Al, Si, P and S were on average 6 to 7% larger than all-electron PySCF's, by up to 0.6 eV, and some metals' were off by as large a share or more. A small shift whose initial- and final-state parts nearly cancel can be off by a larger one. A member with unlike atoms of an element gives the sort that its note names. Unless the quantity names an element, that atom can be of another element from one member to the next, as the one that binds comes first. Outside metals each face has its own zero, its vacuum level, so a change of binding energy between faces includes that of their potentials, and spectra wouldn't show it as it stands. Members can differ in their site and coverage, and their own records have the known errors."], "members": [{"member": "Hf", "note": "1s of N in C6H17HfN2O, bonded to 2 C and Hf; its own record has a doubt; its sort is unchecked against measurements. Its energy was slow to settle, as La₂O₃'s is without a hole too.", "r²SCAN": 400.96, "HSE06": 400.99, "PBEsol": 401.1}, {"member": "Zr", "note": "1s of N in C6H17N2OZr, bonded to 2 C and Zr; its own record has a doubt; its sort is unchecked against measurements. Its energy was slow to settle, as La₂O₃'s is without a hole too.", "r²SCAN": 401.1, "HSE06": 401.14, "PBEsol": 401.24}], "agreement": {"margin": 0.1, "all methods": {"on_each_member's_sign": {"agree": 2, "disagree": 0}, "on_each_pair's_order": {"agree": 1, "disagree": 0}}, "HSE06 against r²SCAN": {"on_each_member's_sign": {"agree": 2, "disagree": 0}, "on_each_pair's_order": {"agree": 1, "disagree": 0}, "mean_difference": 0.035, "mean_absolute_difference_as_percent_of_the_mean_size": 0.0, "mean_absolute_difference_in_changes_between_members_as_percent_of_their_mean_size": 7.1}, "PBEsol against r²SCAN": {"on_each_member's_sign": {"agree": 2, "disagree": 0}, "on_each_pair's_order": {"agree": 1, "disagree": 0}, "mean_difference": 0.14, "mean_absolute_difference_as_percent_of_the_mean_size": 0.0, "mean_absolute_difference_in_changes_between_members_as_percent_of_their_mean_size": 0.0}}}, {"quantity": "C 1s binding energy from the clean face's vacuum level, in eV", "methods_and_checks": ["Plane-wave PAW DFT in VASP 6.6.1, as the difference of total energies with and without a core hole, corrected on a surface for the hole's periodic images. Each functional takes the same structure, which r²SCAN+rVV10 in our DFT code relaxed, mostly from a learned potential's proposal. Each element's binding energies are tied to one measured line, so the functionals' agreement on their size shows little, and it's their changes between members that test them. The runs have a frozen core, and on our test molecules r²SCAN's 2p shifts of Al, Si, P and S were on average 6 to 7% larger than all-electron PySCF's, by up to 0.6 eV, and some metals' were off by as large a share or more. A small shift whose initial- and final-state parts nearly cancel can be off by a larger one. A member with unlike atoms of an element gives the sort that its note names. Unless the quantity names an element, that atom can be of another element from one member to the next, as the one that binds comes first. Outside metals each face has its own zero, its vacuum level, so a change of binding energy between faces includes that of their potentials, and spectra wouldn't show it as it stands. Members can differ in their site and coverage, and their own records have the known errors."], "members": [{"member": "Hf", "note": "1s of C in C6H17HfN2O, bonded to 3 H and N; its own record has a doubt; its sort is unchecked against measurements. Its energy was slow to settle, as La₂O₃'s is without a hole too.", "r²SCAN": 289.28, "HSE06": 289.33, "PBEsol": 289.21}, {"member": "Zr", "note": "1s of C in C6H17N2OZr, bonded to 3 H and N; its own record has a doubt; its sort is unchecked against measurements. Its energy was slow to settle, as La₂O₃'s is without a hole too.", "r²SCAN": 289.25, "HSE06": 289.28, "PBEsol": 289.19}], "agreement": {"margin": 0.1, "all methods": {"on_each_member's_sign": {"agree": 2, "disagree": 0}, "on_each_pair's_order": {"agree": 0, "disagree": 0, "too_close_to_tell": 1}}, "HSE06 against r²SCAN": {"on_each_member's_sign": {"agree": 2, "disagree": 0}, "on_each_pair's_order": {"agree": 0, "disagree": 0, "too_close_to_tell": 1}, "mean_difference": 0.04, "mean_absolute_difference_as_percent_of_the_mean_size": 0.0, "mean_absolute_difference_in_changes_between_members_as_percent_of_their_mean_size": null}, "PBEsol against r²SCAN": {"on_each_member's_sign": {"agree": 2, "disagree": 0}, "on_each_pair's_order": {"agree": 0, "disagree": 0, "too_close_to_tell": 1}, "mean_difference": -0.065, "mean_absolute_difference_as_percent_of_the_mean_size": 0.0, "mean_absolute_difference_in_changes_between_members_as_percent_of_their_mean_size": null}}}, {"quantity": "shift from the substrate's own line, of a surface atom that the species has changed, in eV", "methods_and_checks": ["Plane-wave PAW DFT in VASP 6.6.1, as the difference of total energies with and without a core hole, corrected on a surface for the hole's periodic images. Each functional takes the same structure, which r²SCAN+rVV10 in our DFT code relaxed, mostly from a learned potential's proposal. Each element's binding energies are tied to one measured line, so the functionals' agreement on their size shows little, and it's their changes between members that test them. The runs have a frozen core, and on our test molecules r²SCAN's 2p shifts of Al, Si, P and S were on average 6 to 7% larger than all-electron PySCF's, by up to 0.6 eV, and some metals' were off by as large a share or more. A small shift whose initial- and final-state parts nearly cancel can be off by a larger one. A member with unlike atoms of an element gives the sort that its note names. Unless the quantity names an element, that atom can be of another element from one member to the next, as the one that binds comes first. Outside metals each face has its own zero, its vacuum level, so a change of binding energy between faces includes that of their potentials, and spectra wouldn't show it as it stands. Members can differ in their site and coverage, and their own records have the known errors."], "members": [{"member": "Hf", "note": "1s of surface O bonded to 3 La, and to Hf of the species; its own record has a doubt; its sort is unchecked against measurements. Its energy was slow to settle, as La₂O₃'s is without a hole too.", "r²SCAN": 0.39, "HSE06": 0.4, "PBEsol": 0.3}, {"member": "Zr", "note": "1s of surface O bonded to 3 La, and to Zr of the species; its own record has a doubt; its sort is unchecked against measurements. Its energy was slow to settle, as La₂O₃'s is without a hole too.", "r²SCAN": 1.08, "HSE06": 1.12, "PBEsol": 0.97}], "agreement": {"margin": 0.1, "all methods": {"on_each_member's_sign": {"agree": 2, "disagree": 0}, "on_each_pair's_order": {"agree": 1, "disagree": 0}}, "HSE06 against r²SCAN": {"on_each_member's_sign": {"agree": 2, "disagree": 0}, "on_each_pair's_order": {"agree": 1, "disagree": 0}, "mean_difference": 0.025, "mean_absolute_difference_as_percent_of_the_mean_size": 3.4, "mean_absolute_difference_in_changes_between_members_as_percent_of_their_mean_size": 4.3}, "PBEsol against r²SCAN": {"on_each_member's_sign": {"agree": 2, "disagree": 0}, "on_each_pair's_order": {"agree": 1, "disagree": 0}, "mean_difference": -0.1, "mean_absolute_difference_as_percent_of_the_mean_size": 13.6, "mean_absolute_difference_in_changes_between_members_as_percent_of_their_mean_size": 2.9}}}]}